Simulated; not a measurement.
{"material": "amorphous Zr₆₀B₂₅N₁₅", "family": "amorphous metals", "design": {"base": "Zr", "second": "N", "second_percent": 15, "third": "B", "third_percent": 25, "fourth": null, "fourth_percent": 0}, "nominal_atomic_percent": {"B": 25.0, "N": 15.0, "Zr": 60.0}, "method": "One cell of this glass, which learned potentials quenched from the melt and DFT then relaxed. One cell's values scatter about the glass's. Where there is nitrogen, springs keep its atoms from pairing while a cell is hot, so a real melt might lose that nitrogen as gas. So fast a quench leaves more disorder than a real glass has, and the composition may really crystallise or unmix. VASP then calculated the cells in r²SCAN at one k-point, without spin. A cell counts as relaxed if no force is over 0.15 eV/Å. For the moduli, our DFT code relaxed the atoms of this cell further, to a tolerance of 0.01 eV/Å, in r²SCAN at one k-point, at VASP's volume and with spin treated as in VASP. No atom moved by more than 0.04 Å. Our DFT code then relaxed the atoms again under each of six strains, at ±1%. A cell gives no moduli if an atom then moves by over 0.15 Å. One k-point is coarse for a metal, so a finer mesh could move the moduli either way. The moduli are Voigt's averages, an upper bound. Neighbours are counted within the mean of their solid-angle shells (but within 0.4 Å of the sum of their covalent radii for a pair with N, or of B or P with B, Si, P or Ge), and their means are over the atoms. The mean bond length averages each kind of bond's median. The formation energy is from the elements' crystals and molecules, whose runs had their own cutoff and k-meshes, with no correction.", "check_against_measurements": {"summary": "Against measurements on amorphous metals, this method's mean error, and its root-mean-square error in a change, were: density 3% high and 9% (31 cases); Young's modulus 9% low and 17% (58 cases, and 2 with no value). Over amorphous materials of all sorts, they were 1% high and 2% for 50 bond lengths, and 1% high and 13% for 53 coordination numbers. No formation energy or thermal conductivity was compared. Magnetisations were compared almost only for alloys rich in Fe, Co and Ni. The spins start parallel, so a dilute alloy can keep a moment here and really be no ferromagnet, as Co₄₅Y₅₅ did, with 0.12 T. Moduli for which DFT relaxed the atoms under strain, as here, weren't compared with measurements. In those that were, a learned potential proposed how the atoms shift, which relaxes them less fully, and so gives stiffer values. So this record's method is probably further below measured moduli, on average, than that comparison shows.", "properties": {"density": {"bar": "missed, with an error in a change of 9%, against a bar of 5.5% and 80% for predicting no change", "least_change_taken_as_resolved": "10%"}, "Young's modulus": {"bar": "unchecked", "least_change_taken_as_resolved": "22%"}}}, "atoms_in_the_cell": {"B": 25, "N": 15, "Zr": 60}, "density_g_per_cm3": 6.15, "youngs_modulus_gpa": 142.837, "mean_coordination": 10.54, "mean_bond_length_angstrom": 2.81, "formation_energy_ev_per_atom": -0.71, "bulk_modulus_gpa": 128.09, "shear_modulus_gpa": 54.346, "failures": [], "structure_from_the_learned_potential": {"cubic_cell_side_angstrom": 11.716, "positions_angstrom": {"B": [[1.326, 5.297, 7.647], [3.454, 1.178, 0.773], [4.116, 11.571, 11.61], [11.032, 1.313, 9.573], [5.514, 8.42, 3.503], [10.96, 7.265, 9.687], [5.678, 9.457, 9.075], [9.498, 0.084, 4.45], [4.734, 7.327, 4.721], [3.801, 8.2, 5.958], [8.779, 1.652, 4.479], [5.951, 10.885, 8.217], [5.316, 3.391, 6.282], [3.97, 2.409, 5.803], [5.336, 1.003, 0.633], [3.041, 11.16, 3.467], [2.466, 3.339, 10.012], [9.322, 7.802, 4.178], [9.525, 7.637, 8.828], [2.762, 2.061, 8.893], [0.794, 1.684, 4.937], [11.712, 9.918, 11.642], [8.41, 10.229, 1.157], [6.188, 1.54, 2.012], [8.839, 4.336, 0.847]], "N": [[3.021, 3.805, 2.647], [5.259, 7.124, 0.129], [8.019, 9.6, 6.191], [8.048, 5.487, 5.945], [11.472, 4.041, 3.634], [0.087, 0.019, 2.405], [5.855, 5.032, 2.614], [9.041, 10.924, 9.979], [2.511, 7.252, 10.54], [5.733, 3.91, 11.228], [5.016, 5.797, 8.782], [8.288, 3.39, 8.084], [0.188, 11.178, 6.648], [11.449, 6.495, 2.476], [8.11, 7.245, 11.696]], "Zr": [[5.788, 5.984, 6.709], [9.986, 5.317, 4.535], [7.733, 9.529, 3.988], [0.511, 3.05, 8.589], [9.48, 8.915, 11.045], [8.149, 9.846, 8.409], [2.989, 8.848, 3.681], [4.522, 2.178, 10.472], [11.014, 1.925, 3.19], [9.406, 5.757, 10.74], [10.599, 1.315, 6.335], [4.457, 4.417, 4.334], [3.458, 4.108, 7.811], [0.713, 7.662, 0.904], [3.529, 7.444, 8.428], [1.759, 9.508, 6.749], [6.701, 7.395, 9.804], [7.004, 6.468, 3.929], [9.339, 7.021, 1.929], [1.576, 0.777, 10.519], [1.04, 5.648, 10.066], [10.162, 0.119, 11.612], [4.102, 5.518, 10.749], [7.719, 3.383, 6.034], [4.149, 11.156, 5.613], [5.313, 1.459, 7.688], [9.746, 4.86, 7.858], [6.748, 8.534, 1.193], [11.022, 4.643, 1.529], [4.382, 6.675, 2.178], [8.669, 1.462, 8.99], [5.895, 8.987, 6.523], [2.777, 1.837, 3.644], [11.674, 7.896, 4.122], [8.107, 0.399, 2.465], [7.686, 3.559, 2.835], [6.607, 4.194, 9.178], [10.485, 10.065, 2.354], [1.951, 1.009, 6.918], [0.753, 3.854, 5.66], [7.437, 2.496, 0.035], [1.213, 8.869, 9.888], [11.107, 10.922, 8.697], [6.766, 5.524, 0.612], [0.816, 11.188, 4.402], [4.04, 8.856, 11.302], [10.678, 2.929, 11.169], [1.547, 5.26, 3.096], [2.424, 6.425, 5.659], [8.597, 7.453, 6.472], [1.778, 10.958, 1.387], [4.989, 10.933, 2.256], [4.805, 3.336, 1.507], [11.609, 7.221, 7.369], [3.701, 10.922, 9.008], [10.205, 9.963, 5.873], [5.836, 1.613, 4.429], [7.658, 0.054, 6.125], [6.657, 11.072, 10.879], [1.987, 3.234, 0.683]]}}, "structure_relaxed_by_dft": {"cubic_cell_side_angstrom": 11.714, "positions_angstrom": {"B": [[1.54, 5.457, 7.681], [3.454, 1.145, 0.789], [4.192, 11.547, 11.63], [11.084, 1.364, 9.541], [5.565, 8.439, 3.552], [11.044, 7.413, 9.821], [5.656, 9.385, 9.065], [9.549, 0.051, 4.409], [4.743, 7.309, 4.748], [3.737, 8.277, 5.912], [8.73, 1.633, 4.48], [5.898, 10.817, 8.159], [5.295, 3.373, 6.263], [3.963, 2.377, 5.785], [5.366, 0.99, 0.649], [2.965, 11.078, 3.454], [2.508, 3.389, 10.012], [9.325, 7.71, 4.218], [9.524, 7.605, 8.907], [2.786, 2.078, 8.881], [0.793, 1.699, 4.898], [11.684, 9.926, 11.617], [8.39, 10.303, 1.109], [6.171, 1.593, 2.032], [8.793, 4.35, 0.838]], "N": [[2.961, 3.713, 2.687], [5.28, 7.158, 0.12], [8.06, 9.553, 6.219], [7.984, 5.45, 5.94], [11.403, 4.06, 3.689], [0.04, 0.06, 2.275], [5.824, 5.033, 2.622], [9.035, 10.954, 9.994], [2.571, 7.292, 10.516], [5.714, 3.886, 11.255], [5.046, 5.806, 8.762], [8.12, 3.315, 8.092], [0.208, 11.185, 6.635], [11.514, 6.547, 2.399], [8.097, 7.268, 11.693]], "Zr": [[5.873, 5.926, 6.698], [9.92, 5.253, 4.705], [7.778, 9.534, 3.996], [0.524, 3.175, 8.573], [9.473, 8.955, 11.081], [8.146, 9.891, 8.412], [3.0, 8.797, 3.65], [4.546, 2.134, 10.456], [10.974, 1.876, 3.182], [9.508, 5.81, 10.749], [10.61, 1.33, 6.339], [4.379, 4.454, 4.332], [3.524, 4.134, 7.83], [0.58, 7.643, 0.776], [3.558, 7.441, 8.395], [1.739, 9.512, 6.691], [6.794, 7.337, 9.735], [7.011, 6.45, 3.928], [9.313, 6.963, 1.923], [1.547, 0.763, 10.465], [1.13, 5.685, 10.062], [10.214, 0.171, 11.655], [4.151, 5.55, 10.757], [7.702, 3.319, 6.029], [4.139, 11.147, 5.623], [5.373, 1.418, 7.68], [9.547, 4.811, 7.942], [6.788, 8.55, 1.19], [10.946, 4.612, 1.644], [4.454, 6.769, 2.181], [8.722, 1.478, 9.014], [5.913, 8.94, 6.438], [2.816, 1.756, 3.619], [11.644, 7.85, 4.11], [8.075, 0.396, 2.471], [7.653, 3.5, 2.831], [6.553, 4.19, 9.227], [10.455, 10.059, 2.347], [1.935, 1.006, 6.895], [0.819, 3.868, 5.62], [7.412, 2.479, 0.046], [1.285, 8.93, 9.898], [11.114, 10.933, 8.696], [6.774, 5.518, 0.607], [0.762, 11.183, 4.36], [4.099, 8.887, 11.272], [10.588, 2.96, 11.144], [1.549, 5.247, 3.025], [2.392, 6.451, 5.65], [8.577, 7.44, 6.527], [1.791, 10.975, 1.372], [4.985, 10.939, 2.292], [4.743, 3.346, 1.508], [11.549, 7.168, 7.487], [3.698, 10.952, 9.015], [10.24, 9.949, 5.884], [5.86, 1.603, 4.446], [7.719, 0.035, 6.114], [6.654, 11.099, 10.872], [1.867, 3.182, 0.629]]}}, "run_times": ["tight r²SCAN relaxation in our DFT code, 6 runs (100 atoms): 32 to 66 s each on 16 vCPUs (AMD EPYC, Intel Xeon).", "r²SCAN relaxations in our DFT code at a strain of each sign, 19 runs (100 atoms): 51 to 209 s each on 16 vCPUs (AMD EPYC, Intel Xeon)."]}